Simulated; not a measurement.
{"formula": "CeTiGe", "space_group": "P4/nmm", "property": "optical response and colour of a metal", "method": {"name": "r²SCAN", "program": "dft", "known_error": "In our tests on 21 metals, its reflectance near 633 nm missed the measured one by 4 percentage points in the median, but by 19 to 28 in copper, TiN and AuAl₂, and in an earlier test by 38 in VN."}, "notes": ["The spectrum is that of independent particles, without local fields or spin–orbit coupling. The free electrons' damping isn't calculated, but taken as 0.1 eV. The transitions between bands are smeared by 0.1 eV, and their lifetimes, which would smooth peaks and dips, are left out.", "A reflectance is a flat surface's at normal incidence, and the colour is that of its mirror reflection in daylight. They and ε are means over polarisations. The film is free-standing and has that mean ε, and the sunlight is AM1.5G. The sphere is far smaller than the wavelength, and a value for a range is a mean over photon energy.", "These are the figures of the magnetic order that is given, and can change much with that order. The plasma energy and colour can be far off if the moments are false. Correlation, which makes the electrons of a narrow f band heavier, is left out, so the real plasma energies are probably lower. r²SCAN misplaces the f levels of Ce, so the transitions from or to them are unreliable.", "The lowest plasmon is taken as the first energy at which ε₁ rises through zero with an ε₂ under 2, or under 5 if that zero is sharp. The strongest peak of energy loss can lie far higher. Over 8 eV ε₁ often grazes zero, so the plasmon can be many eV wide, and another zero could have counted. Its energy hasn't been tested against measurement.", "The remaining notes are on the crystal's structure and ground state.", "A real form can lie above another if it is made at high pressure or temperature. DFT can also misrank two forms, as r²SCAN puts rutile above anatase, and hcp Co above bcc.", "r²SCAN leaves the 4f electron of trivalent Ce at the Fermi level, which can make an insulator a metal. A partly filled 4f shell has several states in r²SCAN, and a calculation can end in one that is up to 0.1 eV per atom above the lowest.", "r²SCAN can give a metal moments that are too large, or that the real one lacks, and can choose the wrong order."], "caution": "The crystal's structure or ground state is in some doubt; see the notes after the results.", "structure": {"origin_choice": 2, "cell": {"a": 4.11, "c": 8.075}, "sites": [["Ce", "2c", 0.25, 0.25, 0.3512], ["Ti", "2a", 0.75, 0.25, 0], ["Ge", "2c", 0.25, 0.25, 0.7788]], "relaxed_in": "r²SCAN", "starting_structure": "a calculated one from the Materials Project"}, "values": {"unscreened_plasma_energy_of_free_electrons_eV": 2.47, "polarisation_of_plasmon_and_onset": "none, as they are those of the mean ε", "lowest_plasmon_eV": 14.64, "interband_onset_eV": null, "reflectance_percent": {"450 nm": 47, "550 nm": 46, "633 nm": 49, "650 nm": 48}, "permittivity_at_633_nm": {"ε1": 7.6, "ε2": 19}, "interband_ε2": {"0.5 eV": 26, "0.75 eV": 25, "1 eV": 22, "1.25 eV": 17, "1.5 eV": 17, "2 eV": 19, "3 eV": 12, "5 eV": 8.9}, "colour_CIELAB": {"L*": 74, "a*": 1, "b*": 0, "C*": 1}, "sunlight_absorbed_by_an_opaque_piece_percent": 52, "daylight_through_a_10_nm_film_percent": 26, "width_of_hyperbolic_range_eV": 0.0, "absorption_of_a_small_sphere_in_water_um2_per_um3": {"400 to 700 nm": 15, "700 to 1350 nm": 5.4}, "mean_interband_ε2_from_800_to_2500_nm": 21}, "ground_state": {"method": "r²SCAN", "program": "dft", "energy_above_hull_meV_per_atom": 20, "magnetic_order": "ferromagnetic", "kind_of_order_is_decided_in_this_method": false}, "notes_on_the_results": {"notes": ["The mean ε₁ first rises through zero at 0.42 eV, but with an ε₂ of 32 that is too damped to count as a plasmon. The lowest zero that is sharp, or has little loss, is the plasmon at 14.64 eV.", "The mean ε₂ of the transitions between bands is already over 1 at 0.3 eV, the lowest energy that is looked at, so no onset is given. A clear window, in which it stays under 1 just above the plasmon, is looked for only where the plasmon lies under 5 eV.", "The absorption of a small sphere of it in water has no strong, clear peak between 0.5 and 5 eV, but rises to 56 μm² per μm³ by 5 eV. The sphere's plasmon needs ε₁ near −3.5 and a small ε₂.", "From 2.64 eV to 3.21 eV, ε₁ is negative for one polarisation and positive for another, and that is the widest of several such stretches. But to count as hyperbolic it has to be larger in size than ε₂ in both, and no such range is 0.05 eV wide. Within that stretch it comes nearest at 3.12 eV, where ε is −0.91 + 11i across c and 2.3 + 10i along c.", "The remaining notes are on the crystal's structure and ground state.", "The crystal lies 20 meV per atom above another structure of this formula, one from the Materials Project in space group I4/mmm.", "The magnetic order is undecided, since the states that were compared may fill their orbitals differently."]}, "run_times": {"this_property": ["r²SCAN single point with independent-particle optics (6 atoms, 648 k-points, 73 empty bands, spin-polarised): 37 min on 4 vCPUs (AMD EPYC)."]}}